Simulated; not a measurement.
{"molecule": "SnMe(SiH3)", "what": "The cross section and rate for the ionisation of methyl(silyl)tin by electrons, with its polarisability, in the gas", "formula": "CH6SiSn", "ligands": {"Me": "methyl", "SiH3": "silyl"}, "about": "Each species is calculated as one molecule in vacuum, in its lowest form found. Molecules are chosen to fill series, and some have never been made.", "series": ["The ions of MMe(SiH3), in the gas", "The ions of Sn(SiH3)X, in the gas", "The ions of SnMeX, in the gas", "The ions of SnMeₙ(SiH3), in the gas", "The ions of SnMe₂₋ₙ(SiH3)ₙ, in the gas"], "method": {"structure": "The lowest form found of the neutral, a singlet, from starts that the learned potential OrbMol-v2 proposed. It was relaxed in ωB97X-D3(BJ), in PySCF.", "cross_section": "The binary-encounter-Bethe (BEB) model of Kim and Rudd (Phys. Rev. A 50, 3954), a formula with no fitted constant, on the binding and kinetic energies of Hartree–Fock orbitals from PySCF 2.15.1. Those are in def2-TZVP. The level with the largest share (94%) of the orbital that ωB97X-D3(BJ)'s ion lacks is moved to ωB97M-V's vertical ionisation energy, as is any that lies above that, and the others keep Hartree–Fock's energies, which are often too deep. The rates depend strongly on those levels, so they're rougher than the peak. It's the total over all the ions that a collision gives, but leaves out excitation followed by autoionisation. Orbitals of like energies are listed together. Atoms beyond Ne have that basis uncontracted, and SBKJC core potentials, after Huo and Kim (Chem. Phys. Lett. 319, 576). Ionisation from those cores is left out.", "on_G₀W₀'s_levels": "The same sum, on ωB97X-D3(BJ)'s orbitals in that basis, with their binding energies from PySCF's G₀W₀ (density-fitted, by analytic continuation), and with no level moved. Each estimates a band of the photoelectron spectrum, without spin–orbit coupling, though beyond about 20 eV a real band often breaks up into satellites. Levels that DFT puts deeper than 40 eV only keep DFT's energies, and are marked so. A level's make-up is Löwdin's, in the free atoms' orbitals.", "dipole_and_polarisability": "ωB97M-V without its VV10 term, in PySCF, with all electrons in x2c-TZVPPall and diffuse functions. The polarisability is the electronic part alone, from the dipole in small static fields."}, "checks_against_measurements": ["On 13 measured peak cross sections of main-group molecules (etchants, CO2 and halides of Si, Ga, Ge and Sn), BEB on Hartree–Fock's levels is off by a mean of 1.54 Å² (20.6%), and it misses the limits that were set beforehand (20% in values, 50% in their differences, and 85% of those with the right sign). Its mean signed error is -9.8%, and its largest is 3.71 Å². Its differences between related molecules are 38% off, and 10 of the 11 that are clearly not zero have the right sign. On those 13, BEB on G₀W₀'s levels is off by 22.7%, and misses the limits too. On 7 more (alcohols, oxides of nitrogen and C2H2), which are too few to judge, the two are off by 12.5% and 20.6%, or 16.1% and 19.5% with a rough value for SiMe4.", "The rates, and the cross sections away from the peak, aren't checked.", "On 240 measured photoelectron bands up to 20 eV, of 50 small closed-shell molecules with no metal (matched in order), G₀W₀ is off by a mean of 0.24 eV (1.6%) and at most 1.0 eV, which passes the limit of 3% that was set beforehand. On 58 measured first bands of closed shells, many with heavy atoms, G₀W₀ is off by a mean of 0.15 eV (1.3%) and at most 0.5 eV, which passes the limit of 3% that was set beforehand. Radicals' aren't checked.", "On 16 measured polarisabilities (of hydrides, halides, three metallocenes and OsO4), ωB97M-V is off by a mean of 0.31 Å³ (3.6%), which passes the limit of 6% that was set beforehand, as do its trends. It had no case like this one, so this counts as unchecked."], "vertical_ionisation_energy_eV": {"ωB97M-V": 7.98, "PBE0-D3(BJ)": 7.91, "r²SCAN-D4": 7.88, "B2GP-PLYP-D3(BJ)": 7.97, "CCSD(T)": 8.07}, "Hartree–Fock_orbitals_[binding_eV,kinetic_eV,electrons]": [[7.9, 11.6, 2, "moved to the ionisation energy"], [9.9, 19.1, 2], [12.9, 14.5, 4], [15.0, 24.3, 4], [15.3, 13.2, 2], [19.4, 8.4, 2], [25.2, 31.5, 2], [305.0, 435.9, 2]], "BEB_cross_section_Å²": {"8 eV": 0.00755, "10 eV": 0.808, "12 eV": 1.86, "15 eV": 3.57, "20 eV": 6.67, "30 eV": 10.4, "50 eV": 12.4, "70 eV": 12.2, "100 eV": 11.2, "200 eV": 8.16, "500 eV": 4.49, "1000 eV": 2.65}, "its_peak": {"eV": 56, "Å²": 12.4}, "BEB_rate_coefficient_for_Maxwellian_electrons_m³_per_s": {"kT = 2 eV": {"value": 9.7e-16, "with_the_methods'_highest_and_lowest_ionisation_energies": [9.2e-16, 1e-15]}, "kT = 3 eV": {"value": 5.5e-15, "with_the_methods'_highest_and_lowest_ionisation_energies": [5.4e-15, 5.8e-15]}, "kT = 5 eV": {"value": 2.7e-14, "with_the_methods'_highest_and_lowest_ionisation_energies": [2.7e-14, 2.8e-14]}, "kT = 10 eV": {"value": 1.1e-13, "with_the_methods'_highest_and_lowest_ionisation_energies": [1.1e-13, 1.1e-13]}}, "on_G₀W₀'s_levels": {"G₀W₀_levels_[binding_eV,kinetic_eV,electrons,make-up]": [[8.1, 12.3, 2, "48% Sn 5p"], [9.6, 19.9, 2, "40% C 2p, 25% Sn 5p"], [12.2, 14.5, 4, "57% H 1s, 38% Si 3p"], [14.0, 25.1, 4, "57% C 2p, 37% H 1s"], [14.4, 12.1, 2, "49% Sn 5s, 22% C 2p"], [17.6, 8.5, 2, "48% Si 3s, 36% H 1s"], [22.1, 31.8, 2, "51% C 2s, 38% H 1s"], [279.1, 435.5, 2, "99% C 1s", "DFT's"]], "BEB_cross_section_Å²": {"10 eV": 0.781, "12 eV": 1.83, "15 eV": 3.9, "20 eV": 7.33, "30 eV": 11.3, "50 eV": 13.3, "70 eV": 13.1, "100 eV": 12.0, "200 eV": 8.67, "500 eV": 4.75, "1000 eV": 2.8}, "its_peak": {"eV": 54, "Å²": 13.4}, "BEB_rate_coefficient_for_Maxwellian_electrons_m³_per_s": {"kT = 2 eV": 9.7e-16, "kT = 3 eV": 5.8e-15, "kT = 5 eV": 2.9e-14, "kT = 10 eV": 1.2e-13}, "agreement": "Its first level, at 8.08 eV, is 1% above ωB97M-V's vertical ionisation energy. Its peak is 7% above that on Hartree–Fock's levels, and its rate at kT = 3 eV is 4% above theirs."}, "in_ωB97M-V": {"dipole_moment_D": 1.08, "mean_polarisability_Å³": 14.2}, "atoms_in_ωB97X-D3(BJ)_Å": "Sn 0.000 0.000 0.000; C 1.729 0.806 -1.055; H 2.199 1.591 -0.455; H 2.475 0.016 -1.192; H 1.460 1.213 -2.030; Si 1.537 -0.608 2.015; H 2.153 0.642 2.549; H 2.656 -1.480 1.554; H 0.879 -1.298 3.158", "run_times": ["ωB97X-D3(BJ) relaxations of a neutral species, with its vibrations, and its single points in four functionals and with spin–orbit coupling, and its ions at that structure, its Hartree–Fock orbitals and its dipole in small fields, in PySCF (9 atoms): 378 s on 4 vCPUs (AMD EPYC).", "ωB97X-D3(BJ) single points of a neutral and its cation, with the neutral's Hartree–Fock orbitals and G0W0 levels, in PySCF (9 atoms): 43 s on 4 vCPUs (Intel Xeon)."]}